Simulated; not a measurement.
{"formula": "CoNi5As", "space_group": "P4/mmm", "property": "altermagnetism and spin splitting", "method": {"name": "r²SCAN", "program": "dft", "known_error": "Its classing of a given order agreed with a second analysis for all 137 antiferromagnets in our tests, so it is as sure as the calculated order and structure."}, "notes": ["The remaining notes are on the crystal's structure and ground state.", "r²SCAN puts the magnetic metals Cr, Fe and Co too low in energy beside many of their compounds, so one that has been made can seem unstable, most of all where that element is among its competing phases.", "r²SCAN can give a metal moments that are too large, or that the real one lacks, and can choose the wrong order."], "structure": {"cell": {"a": 3.552, "c": 6.506}, "sites": [["Co", "1a", 0, 0, 0], ["Ni", "1c", 0.5, 0.5, 0], ["Ni", "4i", 0, 0.5, 0.2656], ["As", "1d", 0.5, 0.5, 0.5]], "relaxed_in": "r²SCAN", "starting_structure": "a calculated one from the Alexandria database"}, "values": {"is_altermagnet": false, "largest_spin_moment_within_a_sphere_μB": 2.19}, "ground_state": {"method": "r²SCAN", "program": "dft", "energy_above_hull_meV_per_atom": 65, "magnetic_order": "antiferromagnetic"}, "notes_on_the_results": {"notes": ["In the calculated order, spins are parallel out to 5.62 Å, and opposed in all of the Co–Co pairs at 6.51 Å and in all of the Ni1–Ni1 pairs at 6.51 Å. That leaves out the Ni atoms with smaller moments. An element's sites are numbered as they come in the structure. The real crystal's pattern can be another.", "It isn't an altermagnet, since a translation takes one spin's atoms to the other's, which makes the two spins' bands the same at every k-point. None of the orders that were searched is one."]}}